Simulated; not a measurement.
{"fragment": "NiO(acac)", "formula": "NiC5H7O3", "abbreviations": {"acac": "acetylacetonate, C5H7O2"}, "face": "Ni(111)", "about": "Part of a network of reactions for the thermal atomic layer deposition of Ni on itself. The slab was cut from the crystal at rev-vdW-DF2's lattice (a = 3.497 Å), and is 6.1 Å thick, with its lowest 50% of atoms held. It's a magnet in rev-vdW-DF2, with up to 0.7 μB on an atom, and the learned potentials that proposed its structures take no spin. In rev-vdW-DF2's tests of this slab with Cl, CO and an adatom, a finer k-mesh than the energies' moved an energy of adsorption by up to 0.01 eV (0.8%), a wider cell (where the site was the same) by 0.007 eV (0.4%), and more held layers by 0.01 eV (0.6%), where the percentages are of those energies' mean size. r²SCAN+rVV10 makes the clean slab a stronger magnet than rev-vdW-DF2 does (0.81 μB an atom against 0.65), and can stand apart on it: counted from CH₄ and H₂, it puts a C atom 0.48 eV higher, against at most 0.13 on the pure metals without spin.", "method": "Plane-wave PAW DFT. rev-vdW-DF2 made the structures and vibrations, from starts that learned potentials proposed, and r²SCAN+rVV10, optB88-vdW and RPBE are single points on those structures. optB88-vdW is close kin to rev-vdW-DF2, so their agreement shows little, and RPBE has no dispersion, so it binds large fragments too weakly. A star marks what is adsorbed. Each fragment is alone in its cell on a clean face, where a film that grows is crowded and rough. Energies are electronic, with no zero-point energy unless they say so. The slab is Ni64, with its lowest 32 atoms held, in a cell of 0.85 nm² by 22.5 Å, with a dipole correction. Its k-mesh is 2×2 shifted for structures and 3×3 shifted for energies, which are extrapolated from a Gaussian smearing of 0.2 eV. Each energy had a search for lower electronic states. rev-vdW-DF2's also tested for a magnet, and the other methods have spin only where it found one. Free molecules and solids were relaxed in rev-vdW-DF2 too, in cells and meshes of their own, and each method has one cutoff for them and the slab. Atoms count as bonded within 1.22 times the sum of their covalent radii plus 0.1 Å, and hollows of different stacking aren't told apart. Wavenumbers are with the slab held still, so by the reduced mass the stretch of a bond to one of its atoms is too low, by up to about half where that atom is much the lighter.", "search": "The learned potential PET-MAD relaxed 112 starts, which were made by docking it at random sites. It then tried 96 changes to the lowest. Another learned potential relaxed 144 more starts. DFT relaxed 5 of the proposed structures.", "known_errors": ["Against 9 binding energies of H, O and small molecules on Ru, Rh and Ir, derived from measurements, the mean absolute error was 0.33 eV (29% of the mean size) in rev-vdW-DF2, 0.49 (43%) in r²SCAN+rVV10, 0.33 (29%) in optB88-vdW and 0.29 (25%) in RPBE. In rev-vdW-DF2, all of them were too strong. RPBE's error is mostly that of NH₃ and two alkanes, which it binds too weakly or not at all. In rev-vdW-DF2, 7 differences between them of over 0.2 eV (0.61 on average) were 25% off, and 100% had the right sign. So rev-vdW-DF2 missed our pass mark (0.2 eV and 25%, with differences under 50% off and 85% right in sign). Trends between faces are barely tested. No measured case had a halogen, a precursor or a large ligand, or was on Mo or a compound.", "In all 26 whole reactions that were checked against tabulated enthalpies (of metal halides, carbonyls and RuO₄), all four methods put the way from the gaseous precursor to the film too far uphill, by a mean 1.6 to 1.9 eV a molecule (47% to 57% of the mean size). Their spread doesn't show this error, and how it's shared among the steps is unknown.", "A random 75 early fragments were searched again, about three times as hard and from another seed. In rev-vdW-DF2 that found a state over 0.1 eV lower (3% of a mean formation energy) in 6 of them, by at most 0.8 eV. The larger ones among them had had about 50 to 65 starts on PET-MAD, where later ones have 112."], "first_starts_that_became_something_else_on_PET-MAD": {"NiHO(CH3C(O)CC(CH3)O)*": 4, "Ni(acac)* + O*": 1, "NiH(CH3C(O)CC(CH3)O)* + O*": 1}, "formation_energy_eV": {"reaction": "Ni(solid) + 5 CH4(g) + 3 H2O(g) → NiO(acac)* + 9.5 H2(g)", "rev-vdW-DF2": 4.87, "r²SCAN+rVV10": 4.96, "optB88-vdW": 4.57, "RPBE": 7.74, "range": "3.17 eV, 57% of their mean size (0.39 eV without RPBE)", "signs": "agree"}, "in_rev-vdW-DF2": {"bonded": "Ni to 3 Ni; C to 1 Ni (×2); O to 1 Ni; O to 3 Ni", "bonds_to_the_slab_Å": {"Ni1–Ni(s)": [2.34, 2.36, 2.77], "C8–Ni(s)": [2.21], "C10–Ni(s)": [2.01], "O15–Ni(s)": [2.05], "O16–Ni(s)": [1.88, 1.9, 1.98]}, "own_bonds_Å": {"C2–C6": 1.51, "Ni1–O7": 1.94, "C6–O7": 1.27, "C6–C8": 1.46, "C8–C10": 1.48, "C10–C11": 1.51, "Ni1–O15": 1.89, "C10–O15": 1.36, "Ni1–O16": 1.89}, "bader_charge_e": -0.97, "bader_charges_e": {"Ni1": 0.75, "C2": 0.01, "C6": 0.8, "O7": -1.1, "C8": -0.16, "C10": 0.49, "C11": 0.03, "O15": -1.03, "O16": -0.94}, "work_function_eV": {"clean": 5.33, "with_it": 4.38}, "d_band_centre_of_the_bonded_atoms_when_clean_eV": -1.46, "moment_of_the_cell_μB": {"clean": 41.45, "with_it": 41.3}, "largest_move_of_a_slab_atom_Å": 0.19, "wavenumbers_cm-1": "48 62 90 104 135 159 170 189 209 242 251 261 276 304 328 379 418 424 445 494 546 573 650 789 841 907 960 981 984 998 1110 1173 1192 1335 1338 1341 1402 1404 1411 1423 1464 2899 2935 2965 3001 3004 3007 3038", "poses_and_their_eV_above_it_on_the_structures_mesh": [["Ni to 3 Ni; C to 1 Ni (×2); O to 1 Ni; O to 3 Ni", 0.0], ["Ni to 3 Ni; C to 1 Ni; O to 3 Ni", 0.03], ["Ni to 3 Ni; C to 1 Ni; O to 3 Ni", 0.08]], "structure_Å": "Ni1 0.00 0.00 1.89; C2 2.79 2.76 3.37; H3 3.01 3.76 2.98; H4 2.61 2.82 4.45; H5 3.66 2.10 3.21; C6 1.57 2.16 2.72; O7 1.39 0.92 2.90; C8 0.61 3.05 2.08; H9 0.79 4.10 2.36; C10 -0.83 2.72 2.07; C11 -1.76 3.61 2.87; H12 -2.81 3.43 2.58; H13 -1.64 3.37 3.94; H14 -1.53 4.68 2.71; O15 -1.24 1.42 2.06; O16 0.54 -1.71 1.30; Ni(s) 0.59 1.00 -0.14; Ni(s) -0.77 -1.19 0.01; Ni(s) -1.91 1.02 0.17; Ni(s) 1.74 3.12 0.18; Ni(s) -0.70 3.17 0.11; Ni(s) 1.83 -1.13 0.06; Ni(s) 0.55 -3.30 0.12"}, "run_times": ["a search for a fragment's poses with the learned potential PET-MAD (80 atoms): 1,100 s on 16 vCPUs (Intel Xeon).", "relaxations with a learned potential, and not DFT (80 atoms): 16 s on one shared H100.", "rev-vdW-DF2 relaxation of a slab, 6 runs (64 to 80 atoms): 78 to 1,351 s each on 16 vCPUs (AMD EPYC, Intel Xeon).", "rev-vdW-DF2 single point on a slab, with a search for lower electronic states, 3 runs (64 to 80 atoms): 145 to 168 s each on 16 vCPUs (AMD EPYC, Intel Xeon).", "r²SCAN+rVV10 single point on a slab, with a search for lower electronic states, 2 runs (64 to 80 atoms): 550 to 1,007 s each on 16 vCPUs (Intel Xeon).", "optB88-vdW single point on a slab, with a search for lower electronic states, 2 runs (64 to 80 atoms): 158 to 238 s each on 16 vCPUs (AMD EPYC).", "RPBE single point on a slab, with a search for lower electronic states, 2 runs (64 to 80 atoms): 200 to 316 s each on 16 vCPUs (Intel Xeon).", "rev-vdW-DF2 force constants of an adsorbate by finite differences in the DFT code, 3 runs (80 atoms): 872 to 1,270 s each on 16 vCPUs (Intel Xeon)."]}